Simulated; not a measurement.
{"formula": "Ca2SnO4", "space_group": "Pbam", "property": "Mössbauer parameters", "of": {"nucleus": "119Sn"}, "method": {"name": "r²SCAN", "program": "dft", "known_error": "In our tests its isomer shifts missed 27 measured ones by 0.12 mm/s on average, and its splittings were typically a quarter off, and too large for tin(II)."}, "notes": ["The parameters are for atoms at rest. The splitting has the sign of eQVzz, for the excited nucleus's tabulated quadrupole moment Q of −132 mb (Stone, IAEA, INDC(NDS)-0833, 2021).", "The isomer shift is against CaSnO₃ or SnO₂, from the density at the nucleus by a straight line that is fitted to measured shifts. How well it ranks similar crystals hasn't been tested.", "Spin–orbit coupling is left out, which can move the gradients at and beside Sn. In our tests it moved some heavy elements' by next to nothing, and Bi's in Bi₂Se₃ by over half.", "The remaining notes are on the crystal's structure and ground state.", "The gap in r²SCAN is typically 20 to 30% too narrow, by our tests."], "structure": {"cell": {"a": 5.745, "b": 9.714, "c": 3.266}, "sites": [["Ca", "4g", 0.0703, 0.3183, 0], ["Sn", "2b", 0, 0, 0.5], ["O", "4g", 0.2274, 0.0484, 0], ["O", "4h", 0.1356, 0.8072, 0.5]], "relaxed_in": "r²SCAN", "starting_structure": "a measured one from the Crystallography Open Database"}, "values": {"sites": {"Sn": {"isomer_shift_mm_per_s": 0.27, "quadrupole_splitting_mm_per_s": 1.19, "Vzz_1e21_V_per_m2": -13.1, "asymmetry": 0.77, "Vzz_axis": "towards a neighbouring O"}}}, "ground_state": {"method": "r²SCAN", "program": "dft", "energy_above_hull_meV_per_atom": 0, "magnetic_order": "none"}, "notes_on_the_results": {"notes": ["By Löwdin's projections, Sn's valence shell holds 0.83 s and 1.50 p electrons, of which the p orbital along the axis of Vzz holds 0.52 electrons, and the two across it 0.49 each on average. These counts move charge from anions to cations, so they compare only between sites with like neighbours, and to about 0.03 electron. So small an imbalance says little about the gradient. In a few test crystals an s electron was worth about +3.6 mm/s of shift, and a p electron −0.4."]}, "run_times": {"this_property": ["r²SCAN single point with electric field gradients (14 atoms, 210 k-points): 5 s on 4 vCPUs (AMD EPYC).", "r²SCAN single point (14 atoms, 210 k-points): 11 s on 4 vCPUs (AMD EPYC).", "Together these used 64 vCPU-seconds."]}}